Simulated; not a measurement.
{"formula": "Ca2Fe12As7", "space_group": "Pm", "property": "relaxed structure and formation energy", "method": {"name": "r²SCAN", "program": "dft", "known_error": "On magnetic metals in our tests, it missed measured formation enthalpies by 0.08 eV per atom and volumes by 2% on average. Its competing phases and elements may have used any of our builds. Put on one zero, their energies agreed within 0.13 meV per atom in nine of ten, but about one magnetic run in fifty ended in another state."}, "notes": ["The hull is built from a list of measured and predicted phases of these elements, in the same method. Most of those were relaxed by a learned potential and then loosely by DFT, which in a few left the potential's cell as it was.", "In our tests the cohesive energies of 22 transition metals missed by 0.4 eV per atom on average, and a compound carries its elements' errors in proportion.", "The states at the Fermi level are averaged over about 0.1 eV.", "A label such as Ca1 counts that element's sites, in the structure's order.", "r²SCAN puts the magnetic metals Cr, Fe and Co too low in energy beside many of their compounds, so one that has been made can seem unstable, most of all where that element is among its competing phases. In our tests, the formation energies of CoSb, Co₂P, Zr₂Co, HfCo₂, FeGe, FeSi and Cr₃Si lay about 0.1 to 0.2 eV per atom above measured ones, but those of Pt's alloys with Cr or Fe (CrPt₃, FePt, FePt₃ and Fe₃Pt) lay about as far below.", "r²SCAN can give a metal moments that are too large, or that the real one lacks, and can choose the wrong order."], "caution": "Some of these results are doubtful; see the notes after them.", "structure": {"cell": {"a": 9.865, "b": 3.664, "c": 9.899, "beta": 119.14}, "sites": [["Ca", "1a", 0, 0, 0], ["Ca", "1b", 0.3217, 0.5, 0.6559], ["Fe", "1a", 0.0997, 0, 0.3676], ["Fe", "1a", 0.2618, 0, 0.8813], ["Fe", "1a", 0.3852, 0, 0.2151], ["Fe", "1a", 0.6175, 0, 0.7167], ["Fe", "1a", 0.766, 0, 0.1623], ["Fe", "1a", 0.8171, 0, 0.6098], ["Fe", "1b", 0.0461, 0.5, 0.7542], ["Fe", "1b", 0.2351, 0.5, 0.285], ["Fe", "1b", 0.5422, 0.5, 0.1309], ["Fe", "1b", 0.585, 0.5, 0.4863], ["Fe", "1b", 0.7006, 0.5, 0.9502], ["Fe", "1b", 0.8686, 0.5, 0.4024], ["As", "1a", 0.0628, 0, 0.5956], ["As", "1a", 0.3834, 0, 0.4626], ["As", "1a", 0.5186, 0, 0.9105], ["As", "1a", 0.658, 0, 0.3389], ["As", "1b", 0.2476, 0.5, 0.0363], ["As", "1b", 0.8004, 0.5, 0.7657], ["As", "1b", 0.9516, 0.5, 0.2023]], "relaxed_in": "r²SCAN", "before_relaxation": {"source": "a guess, made by putting other elements into another crystal's structure, and relaxing or resizing it with learned potentials", "space_group": "P-6", "cell": {"a": 9.663, "c": 3.897}, "sites": [["Ca", "1a", 0, 0, 0], ["Ca", "1d", "1/3", "2/3", 0.5], ["Fe", "3j", 0.0923, 0.3737, 0], ["Fe", "3j", 0.3816, 0.204, 0], ["Fe", "3k", 0.0292, 0.7395, 0.5], ["Fe", "3k", 0.5468, 0.1136, 0.5], ["As", "1e", "2/3", "1/3", 0], ["As", "3j", 0.0829, 0.621, 0], ["As", "3k", 0.2404, 0.0269, 0.5]]}}, "values": {"formation_energy_eV_per_atom": -0.25, "energy_above_hull_meV_per_atom": 66, "cohesive_energy_eV_per_atom": 4.07, "band_gap_eV": 0.0, "states_at_fermi_level_per_eV_per_atom": 0.41, "unenhanced_sommerfeld_coefficient_mJ_per_K2_per_mol_of_atoms": 0.96, "density_g_per_cm3": 6.77, "volume_Å3_per_atom": 14.88, "magnetic_order": "antiferromagnetic", "kind_of_order_is_decided_in_this_method": true, "net_moment_μB_per_formula_unit": 0.0, "dimensions_of_bonding": 3, "is_polar": true, "nearest_neighbours_Å": {"Fe–As": 2.35, "Ca–As": 2.86}, "neighbours": {"Ca1": "6 As (2 at 2.86, 2 at 2.92 and 2 at 2.93 Å) [CaAs₆ trigonal prism]", "Ca2": "6 As (2 at 2.92, 2 at 2.95 and 2 at 2.96 Å) [CaAs₆ trigonal prism]", "Fe1": "4 As (2 at 2.42, 1 at 2.45 and 1 at 2.48 Å) and 5 Fe (2 at 2.62, 1 at 2.91 and 2 at 3.07 Å) [FeAs₄ tetrahedron, angles 99 to 117°]", "Fe2": "4 As (1 at 2.41, 2 at 2.44 and 1 at 2.54 Å) and 3 Fe (2 at 2.62 and 1 at 2.91 Å) [FeAs₄ tetrahedron, angles 97 to 117°]", "Fe3 and Fe6": "4 As at 2.35 to 2.50 Å and 7 Fe at 2.65 to 3.05 Å [FeAs₄ tetrahedron, angles 92 to 120°]", "Fe4 and Fe11": "4 As at 2.45 to 2.54 Å and 5 Fe at 2.62 to 2.89 Å [FeAs₄ tetrahedron, angles 96 to 117°]", "Fe5": "4 As (1 at 2.45, 2 at 2.48 and 1 at 2.50 Å) and 7 Fe (2 at 2.62, 4 at 2.77 and 1 at 2.91 Å) [FeAs₄ tetrahedron, angles 95 to 116°]", "Fe7 and Fe8": "4 As at 2.47 to 2.52 Å and 5 Fe (4 at 2.62 to 2.71 and 1 at 3.03 to 3.04 Å) [FeAs₄ tetrahedron, angles 96 to 116°]", "Fe9": "5 As (2 at 2.57, 1 at 2.58 and 2 at 2.77 Å) and 6 Fe at 2.77 to 3.03 Å", "Fe10": "5 As (1 at 2.54, 2 at 2.63 and 2 at 2.65 Å) and 7 Fe at 2.71 to 3.05 Å", "Fe12": "5 As (1 at 2.48, 2 at 2.61 and 2 at 2.67 Å) and 8 Fe at 2.77 to 3.07 Å", "As1 and As3": "7 Fe at 2.41 to 2.77 Å and 2 Ca at 2.95 to 2.96 Å", "As2": "7 Fe at 2.45 to 2.63 Å and 2 Ca at 2.92 Å", "As4": "9 Fe at 2.35 to 2.65 Å", "As5, As6 and As7": "7 Fe at 2.42 to 2.58 Å and 2 Ca at 2.86 to 2.93 Å"}, "shortest_distances_of_other_pairs_Å": {"Ca–Fe": 3.16, "Ca–Ca": 3.66}, "lowest_mixture_of_other_formulas": [{"formula": "Fe14As", "space_group": "P-1", "share_of_atoms": 0.385, "formation_energy_eV_per_atom": -0.029, "structure_is_from": "our own calculations"}, {"formula": "CaFeAs2", "space_group": "P2_1/m", "share_of_atoms": 0.381, "formation_energy_eV_per_atom": -0.736, "structure_is_from": "our own calculations"}, {"formula": "FeAs", "space_group": "Pnma", "share_of_atoms": 0.234, "formation_energy_eV_per_atom": -0.105, "structure_is_from": "the Materials Project"}], "energy_above_that_mixture_meV_per_atom": 66}, "notes_on_the_results": {"notes": ["DFT reaches this structure both by itself and after a learned potential has taken the relaxation's first steps. No distortion of lower symmetry was looked for, except any that an order of spins or orbitals brings, so the crystal may be unstable against one.", "The crystal's relaxation began in space group P-6 with 21 atoms in the primitive cell, and didn't keep that symmetry.", "Through its 6 As, each Ca shares faces with 2 Ca, edges with 12 Fe, and corners with 18 Fe. Through its 4 to 5 As, each Fe shares edges with 1 to 3 Ca and 5 to 11 Fe, and corners with 2 to 4 Ca and 12 to 14 Fe (Fe–As–Fe 95 to 147°).", "The formation energy is relative to fcc Ca, ferromagnetic bcc Fe and black As (not its usual form).", "Another structure of this formula, one built by analogy with a form of Ca₂Ni₁₂As₇, in space group P-6, lies 3 meV per atom above the crystal, which counts as a tie, and has nearly the same volume.", "A non-collinear magnetic order, of which none was calculated, is likely to be lower."]}, "run_times": {"relaxation_and_ground_state": ["The learned potential PET-OMat, first guess at the structure, which DFT may not use (21 atoms): 11 s on 4 vCPUs (AMD EPYC).", "r²SCAN single point, 3 runs (21 atoms): from 38 s (160 k-points, light settings) to 76 s (54 k-points, spin-polarised) on 4 vCPUs (Intel Xeon), summing to 2.9 min.", "r²SCAN single point, 19 runs (spin-polarised): from 24 s (21 atoms, 160 k-points, light settings) to 4.9 min (42 atoms, 234 k-points) on 16 vCPUs, summing to 26 min.", "r²SCAN relaxation, 7 runs (spin-polarised): from 42 s (21 atoms, 63 k-points, 6 steps) to 3.5 min (21 atoms, 160 k-points, 7 steps) on 16 vCPUs (Intel Xeon), summing to 15 min.", "r²SCAN single point (21 atoms, 160 k-points, spin-polarised, light settings): 2.4 min on 16 vCPUs (Intel Xeon).", "r²SCAN single point with band energies (42 atoms, 234 k-points, bands at 132 k-points, spin-polarised): 4.4 min on 16 vCPUs (AMD EPYC).", "Together these used 13 vCPU-hours."]}}